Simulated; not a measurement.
{"formula": "Cs4Ga2Se5", "space_group": "P-1", "property": "electric field gradients and quadrupole couplings", "method": {"name": "r²SCAN+rVV10", "program": "dft", "known_error": "In our tests on 74 crystals, 83 quadrupole couplings of various elements lay typically 10% from the measured ones, and within 25% four times in five, though small ones can be far off."}, "notes": ["The gradients are for atoms at rest. Vzz is the tensor's principal value of largest size. A coupling is the size of eQVzz/h, for the isotope's tabulated quadrupole moment Q (Stone, IAEA, INDC(NDS)-0833, 2021). A site's number counts its element's sites in the structure's order.", "The remaining notes are on the crystal's structure and ground state.", "The gap in r²SCAN+rVV10 is typically 20 to 30% too narrow, by our tests."], "caution": "Some of these results are doubtful; see the notes after them.", "values": {"sites": {"Cs1": {"Vzz_1e21_V_per_m2": 8.01, "asymmetry": 0.64, "isotope": "133Cs", "quadrupole_coupling_size_MHz": 0.664, "highest_NQR_line_MHz": 0.136}, "Cs2": {"Vzz_1e21_V_per_m2": 6.13, "asymmetry": 0.33, "isotope": "133Cs", "quadrupole_coupling_size_MHz": 0.509, "highest_NQR_line_MHz": 0.108}, "Cs3": {"Vzz_1e21_V_per_m2": -2.34, "asymmetry": 0.87, "isotope": "133Cs", "quadrupole_coupling_size_MHz": 0.194, "highest_NQR_line_MHz": 0.038}, "Cs4": {"Vzz_1e21_V_per_m2": 5.83, "asymmetry": 0.26, "isotope": "133Cs", "quadrupole_coupling_size_MHz": 0.483, "highest_NQR_line_MHz": 0.103}, "Ga1": {"Vzz_1e21_V_per_m2": 2.23, "asymmetry": 0.55, "Vzz_axis": "at 81° to its shortest bond (to Se)", "isotope": "69Ga", "quadrupole_coupling_size_MHz": 9.21, "highest_NQR_line_MHz": 4.83}, "Ga2": {"Vzz_1e21_V_per_m2": 6.32, "asymmetry": 0.9, "Vzz_axis": "at 86° to its shortest bond (to Se)", "isotope": "69Ga", "quadrupole_coupling_size_MHz": 26.1, "highest_NQR_line_MHz": 14.7}, "Se1": {"Vzz_1e21_V_per_m2": -20.7, "asymmetry": 0.62}, "Se2": {"Vzz_1e21_V_per_m2": 25.5, "asymmetry": 0.18}, "Se3": {"Vzz_1e21_V_per_m2": -22.8, "asymmetry": 0.41}, "Se4": {"Vzz_1e21_V_per_m2": -21.1, "asymmetry": 0.73}, "Se5": {"Vzz_1e21_V_per_m2": 23.2, "asymmetry": 0.29}}}, "structure": {"cell": {"a": 7.726, "b": 9.436, "c": 11.179, "alpha": 75.84, "beta": 87.34, "gamma": 80.62}, "sites": [["Cs", "2i", 0.0375, 0.1155, 0.2459], ["Cs", "2i", 0.2127, 0.5763, 0.3683], ["Cs", "2i", 0.4194, 0.8249, 0.5885], ["Cs", "2i", 0.4176, 0.7918, 0.9981], ["Ga", "2i", 0.0947, 0.4127, 0.9015], ["Ga", "2i", 0.2723, 0.2186, 0.7088], ["Se", "2i", 0.092, 0.1602, 0.9003], ["Se", "2i", 0.1382, 0.1922, 0.5315], ["Se", "2i", 0.2034, 0.4543, 0.0885], ["Se", "2i", 0.2687, 0.4837, 0.7191], ["Se", "2i", 0.4422, 0.9166, 0.2623]], "relaxed_in": "r²SCAN+rVV10", "starting_structure": "a measured one from the Crystallography Open Database"}, "ground_state": {"method": "r²SCAN+rVV10", "program": "dft", "energy_above_hull_meV_per_atom": 3, "magnetic_order": "none"}, "notes_on_the_results": {"notes": ["By Löwdin's projections, Ga1's p orbital along the axis of Vzz holds 0.59 electrons, and the two across it 0.58 each on average; Ga2's p orbital along the axis of Vzz holds 0.57 electrons, and the two across it 0.60 each on average. These counts move charge from anions to cations, so they compare only between sites with like neighbours, and to about 0.03 electron. In our tests an imbalance of under 0.2 electron followed the gradient poorly.", "Where the asymmetry is near 1, Vzz's sign and axis say little."]}, "run_times": {"this_property": ["r²SCAN+rVV10 single point with electric field gradients (22 atoms, 60 k-points): 35 s on 16 vCPUs (AMD EPYC).", "r²SCAN+rVV10 single point (22 atoms, 60 k-points): 45 s on 16 vCPUs (AMD EPYC).", "Together these used 21 vCPU-minutes."]}}